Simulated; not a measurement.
{"conductor": "Ru (hcp)", "grain_boundary": "asymmetric 53° boundary (12 -10 -2 3)/(-4 -6 10 13)", "guest": "O", "series": ["One O atom in each repeat of the asymmetric 53° boundary (12 -10 -2 3)/(-4 -6 10 13) of Ru (hcp)"], "method_of_the_energies": "Plane-wave PAW DFT in our DFT code, at 0 K, without vibrations or spin–orbit coupling. The periodic cell has 288 atoms, and two boundaries about 15 Å apart, which an inversion makes alike. r²SCAN relaxed its atoms (to 0.015 eV/Å, on a coarser mesh, and without the program's test for saddles) and its third vector. The energies are single points on a mesh of 16 k-points in the whole zone, in a single layer along the normal, with a Gaussian smearing of 0.15 eV extrapolated to none, and with the search for lower electronic states on. Those in PBEsol and RPBE are on r²SCAN's structures, scaled evenly to each method's own bulk volume. The plane waves fade out smoothly around 540 eV in r²SCAN, 510 eV in PBEsol and 510 eV in RPBE. The segregation energy is the cost of moving the guest to the boundary from the perfect crystal, so a negative one favours the boundary. In the perfect crystal the guest has the lowest of 3 forms that r²SCAN relaxed, in holes that a learned potential proposed or in an atom's place. That cell is fixed, and has 144 sites and 66 k-points. Any of the host's atoms that are gained or lost count at the bulk's energy. The clean boundary has the same cutoffs and k-points.", "method_of_the_resistance": "Landauer transmission at zero bias between two semi-infinite perfect crystals, from plane-wave PAW DFT in our DFT code, in r²SCAN, PBEsol and LAK (the meta-GGA of Lebeda, Aschebrock and Kümmel), all on one structure. The junction's potential comes from a slab of 432 atoms, with about 15 Å or more of each crystal, k-points that span 38 Å or more, a Gaussian smearing of 0.1 eV and no search for lower electronic states. Each crystal's potential comes from a bulk run of its own. The plane waves fade out smoothly around 540 eV in r²SCAN, 510 eV in PBEsol and 570 eV in LAK. The conductance per area, G, is averaged over the electrons' energies at 300 K, with the atoms at rest, and is summed over 42 inequivalent k-points in r²SCAN, on a fixed mesh of 10×8. With G₁ and G₂ the perfect crystals' ballistic conductances, the specific resistance is 1/G − (1/G₁ + 1/G₂)/2, a formula that takes the arriving electrons' directions to be randomised. 1 fΩ m² is 10⁻¹⁵ Ω m². The junction is one boundary of the periodic cell, cut midway to the next on each side, and not relaxed again. The program's second, refined self-consistent run was left out.", "structure_found_by": "The clean boundary is the lowest that r²SCAN relaxed after a search on learned potentials. The learned potential PET-MAD relaxed one O atom in each of 181 of the boundary's holes, which gave 161 unlike sites that lie within 4 Å of its plane and beside a disturbed atom. This series takes that potential's three lowest, and others spread evenly over its ranks. This one was number 12 from the lowest, and r²SCAN relaxed it, with no annealing. The guests repeat with the cell.", "tests": "For three lone O and C atoms at such boundaries in Ru and Cu, finer meshes at the boundary changed the segregation energy by at most 0.025 eV (2.5%). A finer sum over k-points, with 15 Å of each crystal in place of 11, changed the added resistance by at most 3% of itself. Thicker grains weren't tested with a guest. Without one, grains about 1.7 times as thick changed the resistance by 7% in MoSi2, by 4% in Cu and by under 2% in seven other conductors. On 15 ordered grain boundaries in 11 conductors, 25 Å of each crystal in the slab changed the resistance by at most 0.5%. As a second code, SIESTA with TBtrans repeated 21 of our smaller general boundaries and faults in PBEsol, on the same structures and by the same formula. Of those, 9 had guests, and all were drawn at random. Our DFT code's whole resistance differed from SIESTA's by a median 0.9%, and by at most 19%.", "lab_check": "We found no usable measurement of what a known amount of an impurity adds to a boundary's resistance. On elemental metals' clean boundaries this method missed its lab check, as in earlier studies, since real polycrystals resisted up to several times as much. These energies haven't been compared with measurements.", "geometry": {"chosen": "At random, from the boundaries with unlike planes on the two sides that fit a small periodic cell, are turned by over 15° and lie over 10° from a symmetric one. It stands for a general boundary, but isn't a draw from a real film's.", "lower grain": {"plane": "(12 -10 -2 3)", "along_x": "[-1 -4 5 -6]"}, "upper grain": {"plane": "(-4 -6 10 13)", "along_x": "[-1 -4 5 -6]"}, "disorientation_deg": 53, "that_smallest_equivalent_rotation's_axis_from_the_boundary's_normal_deg": 54, "largest_strain_of_either_grain_in_the_plane_percent": 0.12, "r²SCAN_lattice_constants_A": [2.704, 2.704, 4.262]}, "doubts": ["Some of these results are doubtful; see the notes after them."], "guests_per_nm2": 0.77, "segregation_energy_eV": {"r²SCAN": -2.5, "PBEsol": -2.64, "RPBE": -2.37}, "resistance": {"r²SCAN": {"specific_resistance_fOhm_m2": 0.802, "conductance_per_fOhm_m2": 0.698, "perfect_crystal's_ballistic_conductance_per_fOhm_m2": {"lower grain": 1.47, "upper grain": 1.73}, "percent_of_channels_reflected": {"lower grain": 52.4, "upper grain": 59.5}, "percent_that_must_reflect_for_want_of_a_channel_at_the_same_wavevector_of_this_cell": {"lower grain": 0.0, "upper grain": 15.0}, "change_in_the_resistance_on_every_other_k_point_percent": 1.0}, "PBEsol": {"specific_resistance_fOhm_m2": 0.8, "conductance_per_fOhm_m2": 0.6974, "perfect_crystal's_ballistic_conductance_per_fOhm_m2": {"lower grain": 1.46, "upper grain": 1.72}, "percent_of_channels_reflected": {"lower grain": 52.2, "upper grain": 59.4}, "percent_that_must_reflect_for_want_of_a_channel_at_the_same_wavevector_of_this_cell": {"lower grain": 0.0, "upper grain": 15.0}, "change_in_the_resistance_on_every_other_k_point_percent": 0.8}, "LAK": {"specific_resistance_fOhm_m2": 0.812, "conductance_per_fOhm_m2": 0.6934, "perfect_crystal's_ballistic_conductance_per_fOhm_m2": {"lower grain": 1.47, "upper grain": 1.73}, "percent_of_channels_reflected": {"lower grain": 52.8, "upper grain": 59.9}, "percent_that_must_reflect_for_want_of_a_channel_at_the_same_wavevector_of_this_cell": {"lower grain": 0.0, "upper grain": 15.0}, "change_in_the_resistance_on_every_other_k_point_percent": 1.0}}, "its_range_across_methods_as_percent_of_their_mean": 1.5, "resistivity_that_one_such_boundary_across_a_line_every_10_nm_would_add_uOhm_cm": {"r²SCAN": 8.02, "PBEsol": 8.0, "LAK": 8.12}, "the_clean_boundary": {"r²SCAN_energy_J_m2": 2.04, "specific_resistance_fOhm_m2": {"r²SCAN": 0.787, "PBEsol": 0.787, "LAK": 0.795}}, "added_resistance": {"fOhm_m2": {"r²SCAN": 0.015, "PBEsol": 0.013, "LAK": 0.017}, "as_percent_of_the_clean": {"r²SCAN": 1.9, "PBEsol": 1.6, "LAK": 2.2}, "agreement": "Every method has the resistance rise.", "fOhm_m2_on_every_other_k_point": {"r²SCAN": 0.017, "PBEsol": 0.015, "LAK": 0.02}}, "the_boundary": {"about": "In r²SCAN, against the perfect crystal with as many atoms. An atom is disturbed if its dozen or so nearest neighbours lie, as a root mean square, over 0.26 Å from their places on either side. Those counts, the distances and the holes are of the host's atoms alone. A guest's neighbours reach to 1.25 times its shortest bond to another element, allowing for the atoms' sizes.", "guests": [{"height_over_the_boundary's_plane_A": -0.1, "neighbours_A": [["Ru", 2.0], ["Ru", 2.02], ["Ru", 2.06], ["Ru", 2.23]], "Voronoi_volume_A3": 12.2, "Bader_charge_e": -0.98}], "the_guest_in_the_bulk": {"sort": "an added atom", "neighbours_A": [["Ru", 1.88], ["Ru", 1.91], ["Ru", 1.91], ["Ru", 1.91]], "Voronoi_volume_A3": 9.9, "Bader_charge_e": -0.98}, "farthest_that_a_host_atom_moved_A": 0.21, "with_the_guests": {"repeat's_area_A2": 129.8, "excess_volume_A3_per_A2": 0.29, "disturbed_atoms_per_nm2": 33.9, "thickness_of_their_layer_A": 5.8, "change_in_pairs_within_3.24_A_per_nm2": {"Ru–Ru": -17.7}, "shortest_distances_A": {"Ru–Ru": {"here": 2.33, "in_the_bulk": 2.64}}, "roomiest_hole's_distance_to_its_atoms_A": {"here": 2.19, "in_the_bulk": 1.89}}, "clean": {"repeat's_area_A2": 129.8, "excess_volume_A3_per_A2": 0.25, "disturbed_atoms_per_nm2": 33.9, "thickness_of_their_layer_A": 5.7, "change_in_pairs_within_3.24_A_per_nm2": {"Ru–Ru": -14.6}, "shortest_distances_A": {"Ru–Ru": {"here": 2.32, "in_the_bulk": 2.64}}, "roomiest_hole's_distance_to_its_atoms_A": {"here": 2.17, "in_the_bulk": 1.89}}}, "structure": {"repeat_in_the_plane_A": [[11.129, 0.0, 0.0], [1.6223, 11.665, 0.0]], "lower_crystal": {"fills_the_heights_below_A": 0.0, "vectors_A": [[11.129, 0.0, 0.0], [1.6223, 11.665, 0.0], [-1.6306, -4.7782, 0.208]], "atoms_A": [["Ru", 2.94, 4.907, -0.087], ["Ru", 1.634, 3.527, 1.751]]}, "atoms_between_A": [["Ru", 9.811, 6.754, 0.092], ["Ru", 1.309, 0.129, 0.119], ["Ru", 8.183, 1.978, 0.272], ["Ru", 1.295, 7.014, 0.34], ["Ru", 8.172, 8.87, 0.521], ["Ru", 10.805, 2.243, 0.526], ["Ru", 6.546, 4.089, 0.68], ["Ru", 10.781, 9.12, 0.751], ["Ru", 9.161, 4.342, 0.919], ["Ru", 6.52, 10.979, 0.922], ["Ru", 4.902, 6.186, 1.134], ["Ru", 9.139, 11.233, 1.178], ["Ru", 3.268, 1.411, 1.309], ["Ru", 7.522, 6.457, 1.372], ["Ru", 5.877, 1.678, 1.569], ["Ru", 3.251, 8.322, 1.572], ["Ru", 1.655, 3.535, 1.737], ["Ru", 5.874, 8.576, 1.786], ["Ru", 1.616, 10.417, 1.961], ["Ru", 4.284, 3.761, 1.982], ["Ru", 11.126, 5.647, 2.176], ["Ru", 4.237, 10.68, 2.237], ["Ru", 9.5, 0.844, 2.342], ["Ru", 2.617, 5.906, 2.444], ["Ru", 0.992, 1.124, 2.599], ["Ru", 9.492, 7.743, 2.624], ["Ru", 7.839, 2.959, 2.779], ["Ru", 12.106, 8.013, 2.855], ["Ru", 10.482, 3.249, 3.009], ["Ru", 7.843, 9.855, 3.04], ["Ru", 6.249, 5.044, 3.215], ["Ru", 10.452, 10.122, 3.274], ["Ru", 8.861, 5.281, 3.412], ["Ru", 4.57, 0.297, 3.458], ["Ru", 7.154, 0.556, 3.617], ["Ru", 4.576, 7.188, 3.635], ["Ru", 2.96, 2.357, 3.81], ["Ru", 7.17, 7.494, 3.827], ["Ru", 2.916, 9.281, 4.073], ["Ru", 5.579, 2.622, 4.091], ["Ru", 1.345, 4.496, 4.279], ["Ru", 5.538, 9.537, 4.331], ["Ru", 12.399, 11.406, 4.383], ["Ru", 3.989, 4.775, 4.415], ["Ru", 10.856, 6.579, 4.645], ["Ru", 9.143, 1.866, 4.681], ["Ru", 3.85, 11.641, 4.76], ["Ru", 2.279, 6.86, 4.95], ["Ru", 0.651, 2.123, 5.013], ["Ru", 9.164, 8.767, 5.105], ["Ru", 11.757, 9.021, 5.341], ["Ru", 7.543, 3.855, 5.383], ["Ru", 7.463, 10.861, 5.516], ["Ru", 10.173, 4.2, 5.588], ["Ru", 8.475, 6.33, 5.637], ["Ru", 5.913, 6.061, 5.66], ["Ru", 10.017, 11.194, 5.691], ["Ru", 4.244, 1.25, 5.942], ["Ru", 4.222, 8.11, 6.054], ["Ru", 2.826, 3.341, 6.166], ["Ru", 6.913, 8.529, 6.537], ["Ru", 5.36, 3.547, 6.69], ["O", 10.578, 8.186, 6.731], ["Ru", 0.394, 0.433, 6.75], ["Ru", 4.994, 10.417, 6.796], ["Ru", 3.736, 5.582, 6.844], ["Ru", 6.776, 1.355, 6.853], ["Ru", 1.189, 5.239, 6.922], ["Ru", 9.301, 1.886, 7.053], ["Ru", 2.437, 9.657, 7.263], ["Ru", 10.088, 6.326, 7.464], ["Ru", 7.478, 5.999, 7.784], ["Ru", 11.172, 10.898, 7.819], ["Ru", 1.543, 2.44, 7.89], ["Ru", 8.496, 10.562, 7.903], ["Ru", 5.243, 7.243, 8.123], ["Ru", 10.44, 3.838, 8.203], ["Ru", 2.537, 7.187, 8.238], ["Ru", 7.762, 3.542, 8.313], ["Ru", 4.64, 0.249, 8.384], ["Ru", 11.382, 8.399, 8.575], ["Ru", 1.989, -0.013, 8.625], ["Ru", 8.725, 8.084, 8.853], ["Ru", 5.47, 4.798, 8.878], ["Ru", 2.856, 4.519, 9.009], ["Ru", 10.754, 1.187, 9.092], ["Ru", 6.513, 9.392, 9.121], ["Ru", 8.141, 0.947, 9.182], ["Ru", 3.91, 9.112, 9.42], ["Ru", 11.794, 5.802, 9.471], ["Ru", 5.874, 2.247, 9.512], ["Ru", 9.172, 5.504, 9.718], ["Ru", 1.649, 10.342, 9.828], ["Ru", 3.225, 2.012, 9.841], ["Ru", 10.13, 10.09, 10.059], ["Ru", 6.846, 6.794, 10.13], ["Ru", 0.942, 3.254, 10.257], ["Ru", 4.194, 6.553, 10.333], ["Ru", 7.825, 11.339, 10.418], ["Ru", 9.432, 2.979, 10.494], ["Ru", 1.925, 7.818, 10.68], ["Ru", 5.235, 11.1, 10.692], ["Ru", 7.162, 4.237, 10.877], ["Ru", 10.437, 7.556, 10.897], ["Ru", 1.301, 0.697, 11.109], ["Ru", 4.561, 3.962, 11.116], ["Ru", 8.147, 8.813, 11.271], ["Ru", 9.809, 0.409, 11.346], ["Ru", 2.27, 5.237, 11.506], ["Ru", 5.53, 8.561, 11.534], ["Ru", 7.497, 1.688, 11.645], ["Ru", 10.777, 4.989, 11.771], ["Ru", 3.274, 9.806, 11.891], ["Ru", 4.89, 1.436, 11.926], ["Ru", 8.485, 6.249, 12.156], ["Ru", 11.758, 9.549, 12.159], ["Ru", 2.602, 2.691, 12.324], ["Ru", 5.869, 5.981, 12.386], ["Ru", 9.46, 10.803, 12.54], ["Ru", 11.104, 2.438, 12.572], ["Ru", 3.578, 7.258, 12.76], ["Ru", 6.859, 10.554, 12.763], ["Ru", 8.821, 3.692, 12.949], ["Ru", 12.083, 6.995, 12.994], ["Ru", 2.946, 0.148, 13.155], ["Ru", 6.196, 3.442, 13.191], ["Ru", 9.792, 8.261, 13.367], ["Ru", 1.939, 11.547, 13.399], ["Ru", 3.905, 4.7, 13.59], ["Ru", 7.171, 8.004, 13.612], ["Ru", 9.138, 1.152, 13.787], ["Ru", 1.304, 4.437, 13.822], ["Ru", 4.89, 9.265, 13.992], ["Ru", 6.537, 0.897, 14.009], ["Ru", 10.133, 5.704, 14.215], ["Ru", 2.268, 9.006, 14.235], ["Ru", 4.246, 2.155, 14.393], ["Ru", 7.517, 5.446, 14.456], ["Ru", 11.107, 10.264, 14.612], ["Ru", 1.62, 1.895, 14.652], ["Ru", 5.213, 6.708, 14.832], ["Ru", 8.488, 10.005, 14.861], ["Ru", 10.463, 3.158, 15.029], ["Ru", 2.597, 6.45, 15.072]], "upper_crystal": {"fills_the_heights_above_A": 15.152, "vectors_A": [[11.129, 0.0, 0.0], [1.6223, 11.665, 0.0], [-5.8868, -3.5539, 0.2078]], "atoms_A": [["Ru", 3.911, 4.703, 13.576], ["Ru", 2.604, 6.452, 15.065]]}}, "notes_on_the_results": {"doubts": ["The guest moved by 1.4 Å from the potential's site, and may now be at another of this series."]}, "run_times": ["relaxations of the guest in the boundary's holes, on the learned potential PET-MAD (288 atoms): 645 s on 32 vCPUs (Intel Xeon).", "r²SCAN relaxation of the boundary with its guest, in our DFT code (288 atoms): 39 s on one H200.", "r²SCAN single points of the grains' perfect crystals, in our DFT code, 2 runs (2 atoms): 6 to 27 s each on one H200.", "r²SCAN relaxation of the clean boundary, in our DFT code (286 atoms): 12 s on one H200.", "relaxations of the guest in the perfect crystal's holes, on the learned potential PET-MAD (145 atoms): 95 s on 16 vCPUs (Intel Xeon).", "r²SCAN relaxation of the guest in the perfect crystal, in our DFT code, 3 runs (144 to 145 atoms): 184 to 344 s each on 16 vCPUs (AMD EPYC).", "r²SCAN single point of the perfect supercell, in our DFT code (144 atoms): 56 s on 16 vCPUs (AMD EPYC).", "r²SCAN single point of the guest in the perfect crystal, in our DFT code (145 atoms): 90 s on one H200.", "r²SCAN single point of the perfect supercell, in our DFT code (144 atoms): 72 s on one H200.", "PBEsol relaxation of the bulk, in our DFT code (2 atoms): 8 s on 16 vCPUs (AMD EPYC).", "PBEsol single point of the guest in the perfect crystal, in our DFT code (145 atoms): 56 s on one H200.", "PBEsol single point of the perfect supercell, in our DFT code (144 atoms): 40 s on one H200.", "RPBE relaxation of the bulk, in our DFT code (2 atoms): 9 s on 16 vCPUs (AMD EPYC).", "RPBE single point of the guest in the perfect crystal, in our DFT code (145 atoms): 57 s on one H200.", "RPBE single point of the perfect supercell, in our DFT code (144 atoms): 44 s on one H200.", "r²SCAN single point of the bicrystal with its guests, in our DFT code (288 atoms): 106 s on one H200.", "PBEsol single point of the bicrystal with its guests, in our DFT code (288 atoms): 63 s on one H200.", "PBEsol single points of the grains' perfect crystals, in our DFT code (2 atoms): 13 s on one H200.", "RPBE single point of the bicrystal with its guests, in our DFT code (288 atoms): 58 s on one H200.", "RPBE single points of the grains' perfect crystals, in our DFT code (2 atoms): 12 s on one H200.", "r²SCAN single point of the bicrystal, in our DFT code (286 atoms): 119 s on one H200.", "PBEsol single point of the bicrystal, in our DFT code (286 atoms): 53 s on one H200.", "RPBE single point of the bicrystal, in our DFT code (286 atoms): 68 s on one H200.", "r²SCAN transmission in our DFT code, 2 runs (431 to 432 atoms): 468 to 481 s each on one H200.", "PBEsol transmission in our DFT code, 2 runs (431 to 432 atoms): 419 to 449 s each on one H200.", "LAK transmission in our DFT code, 2 runs (431 to 432 atoms): 505 to 519 s each on one H200.", "r²SCAN relaxation of the boundary with its guests taken out again, in our DFT code (286 atoms): 19 s on one H200."]}